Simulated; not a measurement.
{"formula": "C30H28S2", "space_group": "P-1", "property": "relaxed structure and formation energy", "method": {"name": "r²SCAN+rVV10", "program": "dft", "known_error": "On molecular and organic crystals with hydrogen in our tests, none with a Hubbard U, it put 14 formation energies 0.1 eV per atom below their measured enthalpies, and made volumes 5% too small, on average. Its competing phases and elements may have used any of our builds. Put on one zero, their energies agreed within 0.13 meV per atom in nine of ten, but about one magnetic run in fifty ended in another state."}, "notes": ["The hull is built from a list of measured and predicted phases of these elements, in the same method. Most of those were relaxed by a learned potential and then loosely by DFT, which in a few left the potential's cell as it was.", "The formation energy leaves out zero-point energy, which matters with so much hydrogen.", "The cohesive energy is relative to free atoms, and not to free molecules.", "An organic compound can lie far above the hull and still keep, since its bonds change only over high barriers.", "The groups are judged by their atoms' distances, and leave out bonds to metals.", "A label such as C1 counts that element's sites, in the structure's order.", "The formation energy is relative to graphite, H₂ molecules and orthorhombic S₈.", "Our list of phases has no other structure of this formula, so none was compared.", "In a crystal of molecules, the gap in r²SCAN+rVV10 was typically 35 to 45% narrower than by G₀W₀ in our tests."], "structure": {"cell": {"a": 5.959, "b": 8.033, "c": 12.714, "alpha": 87.51, "beta": 77.7, "gamma": 74.62}, "sites": [["C", "2i", 0.0405, 0.275, 0.2799], ["C", "2i", 0.0625, 0.803, 0.7871], ["C", "2i", 0.0621, 0.0411, 0.1614], ["C", "2i", 0.0852, 0.5682, 0.6648], ["C", "2i", 0.1923, 0.4329, 0.6172], ["C", "2i", 0.2732, 0.1927, 0.2911], ["C", "2i", 0.292, 0.9558, 0.1742], ["C", "2i", 0.3082, 0.271, 0.5701], ["C", "2i", 0.3118, 0.2613, 0.8943], ["C", "2i", 0.3332, 0.6442, 0.2033], ["C", "2i", 0.3523, 0.7576, 0.016], ["C", "2i", 0.3946, 0.0362, 0.2396], ["C", "2i", 0.402, 0.9646, 0.5111], ["C", "2i", 0.4169, 0.7768, 0.1245], ["C", "2i", 0.4538, 0.7916, 0.478], ["H", "2i", 0.0243, 0.0158, 0.8888], ["H", "2i", 0.1408, 0.6648, 0.2161], ["H", "2i", 0.1655, 0.7601, 0.0242], ["H", "2i", 0.2412, 0.7408, 0.7978], ["H", "2i", 0.2309, 0.3904, 0.93], ["H", "2i", 0.2465, 0.1691, 0.9502], ["H", "2i", 0.2498, 0.2593, 0.8196], ["H", "2i", 0.3285, 0.7135, 0.4883], ["H", "2i", 0.3562, 0.2521, 0.3418], ["H", "2i", 0.3793, 0.6531, 0.2812], ["H", "2i", 0.3924, 0.8586, 0.9606], ["H", "2i", 0.4173, 0.513, 0.1715], ["H", "2i", 0.4582, 0.6338, 0.979], ["H", "2i", 0.4274, 0.0237, 0.7481], ["S", "2i", 0.1494, 0.1142, 0.5736]], "relaxed_in": "r²SCAN+rVV10", "before_relaxation": {"source": "a measured one from the Crystallography Open Database", "space_group": "P-1", "cell": {"a": 6.026, "b": 8.133, "c": 13.012, "alpha": 87.99, "beta": 77.11, "gamma": 74.07}, "sites": [["C", "2i", 0.0431, 0.2733, 0.2824], ["C", "2i", 0.0575, 0.8018, 0.7837], ["C", "2i", 0.0661, 0.0428, 0.1649], ["C", "2i", 0.0834, 0.5674, 0.6625], ["C", "2i", 0.1895, 0.433, 0.6169], ["C", "2i", 0.2713, 0.1891, 0.2939], ["C", "2i", 0.2928, 0.9558, 0.1768], ["C", "2i", 0.308, 0.2692, 0.5696], ["C", "2i", 0.3119, 0.2622, 0.8917], ["C", "2i", 0.3339, 0.6458, 0.2001], ["C", "2i", 0.3592, 0.7623, 0.0183], ["C", "2i", 0.3923, 0.033, 0.2422], ["C", "2i", 0.4035, 0.9664, 0.512], ["C", "2i", 0.4186, 0.778, 0.1257], ["C", "2i", 0.4519, 0.7906, 0.4801], ["H", "2i", 0.0055, 0.0059, 0.8797], ["H", "2i", 0.1616, 0.6699, 0.2114], ["H", "2i", 0.1898, 0.7728, 0.0283], ["H", "2i", 0.2116, 0.7458, 0.7936], ["H", "2i", 0.2383, 0.3746, 0.927], ["H", "2i", 0.2569, 0.1747, 0.9358], ["H", "2i", 0.2682, 0.2628, 0.8235], ["H", "2i", 0.3399, 0.7256, 0.4908], ["H", "2i", 0.3442, 0.2389, 0.3374], ["H", "2i", 0.3771, 0.6525, 0.2678], ["H", "2i", 0.3994, 0.8534, 0.9729], ["H", "2i", 0.409, 0.5309, 0.1685], ["H", "2i", 0.4506, 0.6507, 0.9851], ["H", "2i", 0.4531, 0.0227, 0.7484], ["S", "2i", 0.1522, 0.1153, 0.5753]]}}, "values": {"formation_energy_eV_per_atom": 0.032, "energy_above_hull_meV_per_atom": 182, "cohesive_energy_eV_per_atom": 5.02, "band_gap_eV": 2.2, "gap_is_direct": false, "least_direct_gap_eV": 2.31, "density_g_per_cm3": 1.31, "volume_Å3_per_atom": 9.55, "magnetic_order": "none", "covalent_groups_of_non_metals_per_formula_unit": {"C30H28S2": 1}, "dimensions_of_bonding": 0, "is_polar": false, "nearest_neighbours_Å": {"C–H": 1.08, "C–C": 1.22, "C–S": 1.72}, "neighbours": {"C1": "3 C (2 at 1.40 and 1 at 1.41 Å)", "C2, C3, C6, C12 and C15": "1 H at 1.08 Å and 2 C at 1.38 to 1.40 Å (C–C–C 111 to 122°)", "C4 and C5": "2 C (1 at 1.22 and 1 at 1.39 to 1.41 Å) (175 to 180° apart)", "C7": "3 C (2 at 1.40 and 1 at 1.53 Å)", "C8 and C13": "2 C at 1.38 to 1.40 Å (114 to 128° apart) and 1 S at 1.72 to 1.76 Å", "C9, C10 and C11": "3 H at 1.09 Å and 1 C at 1.53 to 1.54 Å", "C14": "4 C (3 at 1.53 and 1 at 1.54 Å)", "H1, H2, H3, H4, H5, H6, H7, H8, H9, H10, H11, H12, H13 and H14": "1 C at 1.08 to 1.09 Å", "S": "2 C at 1.72 and 1.76 Å (91° apart)"}, "lowest_mixture_of_other_formulas": [{"formula": "CH4", "space_group": "I-43m", "share_of_atoms": 0.583, "formation_energy_eV_per_atom": -0.258, "structure_is_from": "the Materials Project"}, {"formula": "C", "share_of_atoms": 0.383}, {"formula": "S", "share_of_atoms": 0.033}], "energy_above_that_mixture_meV_per_atom": 182}, "measured": ["Measured at 120 K: a = 6.026 Å, b = 8.133 Å, c = 13.012 Å, α = 87.99°, β = 77.11° and γ = 74.07° (Coombs et al., RSC Advances, 2012; COD 7238458). The relaxed volume is 4.1% smaller. In the measured cell, the relaxed fractional coordinates put every atom but H within 0.08 Å of its measured place, and every H within 0.22 Å. A measured place of H is often rough, above all where it was found with X-rays, which hardly see H and put it too near the atom that it is bonded to.", "Measured: volume 9.23 Å³/atom (123 K, diffraction)."], "notes_on_the_results": {"notes": ["DFT reaches this structure both by itself and after a learned potential has taken the relaxation's first steps. No distortion of lower symmetry was looked for, except any that an order of spins or orbitals brings, so the crystal may be unstable against one.", "The strongest bonds, judged by their lengths, form separate C₃₀H₂₈S₂ groups, and the shortest contact between those is H–H at 2.14 Å. Between atoms other than H it is C–C at 3.39 Å.", "No moments survive from a start with parallel spins.", "The band gap is indirect, from the zone-boundary point k = (0, 0.5, 0) to the zone-boundary point k = (0.5, 0, 0). The least direct gap lies at the zone-boundary point k = (0.5, 0, 0). Here k is in the reciprocal axes of the conventional cell."]}, "run_times": {"relaxation_and_ground_state": ["The learned potential PET-MAD, first guess at the structure, which DFT may not use (60 atoms): 45 s on 4 vCPUs (Intel Xeon).", "r²SCAN+rVV10 single point, 2 runs (60 atoms, 18 k-points, spin-polarised): 18 to 21 s each on 16 vCPUs (Intel Xeon).", "r²SCAN+rVV10 relaxation, 4 runs (60 atoms): from 20 s (18 k-points, 2 steps) to 51 s (18 k-points, 14 steps) on 16 vCPUs (Intel Xeon), summing to 2.2 min.", "r²SCAN+rVV10 single point with band energies, 3 runs (60 atoms, 18 k-points): from 12 s (bands at 60 k-points) to 44 s (bands at 110 k-points) on 16 vCPUs, summing to 74 s.", "Together these used 69 vCPU-minutes."]}}